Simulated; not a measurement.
{"formula": "ErAu3Al7", "space_group": "R-3c", "property": "plasma frequency and Fermi velocity", "method": {"name": "r²SCAN", "program": "Our DFT code and BoltzTraP2 26.3.1", "known_error": "In our tests on 28 metals, its plasma frequencies missed the measured ones by 13% in the median and were mostly too high, most of all in the magnets Fe and FeSn, at 1.7 and 2.6 times the measured."}, "notes": ["BoltzTraP2 interpolated the bands from 65 irreducible k-points. The sums over the Fermi surface are at 300 K, without spin–orbit coupling. The plasma frequency is Drude's, unscreened. All electrons are taken to have one mean free path λ, which isn't calculated. Correlations that make electrons heavier are left out.", "The remaining notes are on the crystal's structure and ground state.", "Er is calculated as trivalent, with its 4f electrons held in the core, so their moment and levels are left out. Its PAW file is pslibrary's, regenerated with an added f projector that was set by agreement with VASP.", "The ground state's values with spin–orbit coupling are our DFT code's without it, plus the changes that VASP finds in r²SCAN, since our DFT code can't add it with our PAW files that hold 4f electrons in the core."], "values": {"plasma_frequency_eV": 3.54, "rms_fermi_velocity_1e5_m_per_s": 6.93, "resistivity_times_mean_free_path_1e-16_ohm_m2": 28.6, "lowest_plasma_frequency_eV": 2.13, "highest_plasma_frequency_eV": 4.07, "resistivity_times_mean_free_path_along_best_axis_1e-16_ohm_m2": 22.4, "resistivity_times_mean_free_path_along_worst_axis_1e-16_ohm_m2": 64.7}, "structure": {"cell": {"a": 8.032, "c": 20.919}, "sites": [["Er", "6b", 0, 0, 0], ["Au", "18e", 0.3258, 0, 0.25], ["Al", "6a", 0, 0, 0.25], ["Al", "36f", 0.0101, 0.2053, 0.1371]], "relaxed_in": "r²SCAN", "starting_structure": "a measured one from the Crystallography Open Database"}, "ground_state": {"method": "r²SCAN", "program": "our DFT code", "energy_above_hull_meV_per_atom": 0, "magnetic_order_without_4f_moments": "none"}, "notes_on_the_results": {"notes": ["The plasma frequency is 4.07 eV in the ab plane and 2.13 along c, with a root mean square of 3.54. On their own k-mesh, these sums have 0.18 states per eV and atom at the Fermi level.", "The resistivity times λ is 22.4 × 10⁻¹⁶ Ω m² in the ab plane and 64.7 along c, with a harmonic mean of 28.6."]}, "run_times": {"this_property": ["Our DFT code, r²SCAN single point with band energies, 3 runs (22 atoms, 5×5×5 k-mesh): from 11 s (bands at 32 k-points) to 27 s (bands at 320 k-points) on 16 vCPUs (AMD EPYC), summing to 56 s.", "BoltzTraP2, band interpolation and Boltzmann transport, 2 runs (22 atoms, 5 bands): 4 s (32 irreducible k-points) and 4 s (65 irreducible k-points) on 4 vCPUs (AMD EPYC).", "Together these used 15 vCPU-minutes."]}}